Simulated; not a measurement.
{"formula": "MnFeIrAl", "space_group": "F-43m", "property": "plasma frequency and Fermi velocity", "method": {"name": "r²SCAN", "program": "The DFT code and BoltzTraP2 26.3.1", "known_error": "In our tests on 28 metals, its plasma frequencies missed the measured ones by 13% in the median and were mostly too high, most of all in the magnets Fe and FeSn, at 1.7 and 2.6 times the measured."}, "notes": ["BoltzTraP2 interpolated the bands from 213 irreducible k-points. The sums over the Fermi surface are at 300 K, without spin–orbit coupling, averaged over magnetic domains. The plasma frequency is Drude's, unscreened. All electrons are taken to have one mean free path λ, which isn't calculated. Correlations that make electrons heavier are left out.", "These are the figures of the magnetic order that is given, and can change much with that order.", "The remaining notes are on the crystal's structure and ground state.", "r²SCAN puts the magnetic metals Cr, Fe and Co too low in energy beside many of their compounds, so one that has been made can seem unstable, most of all where that element is among its competing phases.", "r²SCAN can give a metal moments that are too large, or that the real one lacks, and can choose the wrong order."], "caution": "The crystal's structure or ground state is in some doubt; see the notes after the results.", "values": {"plasma_frequency_eV": 3.53, "rms_fermi_velocity_1e5_m_per_s": 3.84, "resistivity_times_mean_free_path_1e-16_ohm_m2": 16.2}, "structure": {"cell": {"a": 5.95}, "sites": [["Mn", "4a", 0, 0, 0], ["Fe", "4c", 0.25, 0.25, 0.25], ["Ir", "4d", 0.75, 0.75, 0.75], ["Al", "4b", 0.5, 0.5, 0.5]], "relaxed_in": "r²SCAN", "starting_structure": "a calculated one from the Open Quantum Materials Database"}, "ground_state": {"method": "r²SCAN", "program": "dft", "energy_above_hull_meV_per_atom": 87, "magnetic_order": "antiferromagnetic"}, "notes_on_the_results": {"notes": ["On their own k-mesh, these sums have 0.43 states per eV and atom at the Fermi level.", "The remaining notes are on the crystal's structure and ground state.", "In its magnetic order, a distortion strains the crystal by up to 1.1% and shifts atoms by up to 0.04 Å, which is averaged out in the structure that is given."]}, "run_times": {"this_property": ["r²SCAN single point with band energies, 3 runs (8 atoms, 864 k-points, spin-polarised): from 18 s (bands at 98 k-points) to 65 s (bands at 320 k-points) on 16 vCPUs (Intel Xeon), summing to 1.9 min.", "BoltzTraP2, band interpolation and Boltzmann transport, 2 runs (8 atoms, 12 bands): 6 s (213 irreducible k-points) and 8 s (98 irreducible k-points) on 4 vCPUs (AMD EPYC).", "Together these used 32 vCPU-minutes."]}}